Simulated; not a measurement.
{"material": "amorphous SiO₂/largely crystalline HfO₂ with an oxide layer of 75% Tl and 25% Ti", "family": "dipole layers between amorphous silica and largely crystalline hafnia", "design": {"dopant": "Tl", "codopant": "Ti", "share": 25}, "added_cations_1e14_per_cm2": {"Ti": 1.81, "Tl": 5.44}, "method": "Learned potentials made this structure. NEP89 quenched the two films, and PET-MAD relaxed them, and then, with every mass set to 25 u, melted the middle of the stack at 5000 K, held it at 3200 K for 4.5 ps, cooled it to 1400 K in 9 ps and then to 100 K, and relaxed it. r²SCAN at 500 eV (PAW, Γ point, dipole correction) then relaxed it for up to 12 steps, towards 0.12 eV/Å. Atoms tagged 0 stayed where the potentials put them, and those tagged 2 moved as one body. The undoped stacks' and crystalline oxides' values were calculated beforehand in the DFT code, with the same PAW files. A threshold shift is the vacuum step of a blank, which is the same stack with a layer of HfO₂, less this stack's.", "check_against_measurements": "This method missed its check: for six elements, differences between mean shifts were 0.32 V off, where 0.25 was allowed and predicting no change gives 0.44. That supports a large change's direction, and not its size. The other quantities are unchecked. Measured with Ti alone, in other stacks: about +0.25 V for 1 nm of its oxide (Maeng et al., Applied Physics Letters 96, 082905, 2010). No measured shift was compared for Tl.", "limits": "There is no silicon channel, gate metal or fixed charge, and the layer was put at the interface by hand. The potentials have no explicit long-range electrostatics. PET-MAD's energies favour large dipoles more than r²SCAN's do, so it probably exaggerates differences between layers. The slab's free faces can set its gap. The melt's height is fixed by an assumed volume for each oxide, which the added thickness mostly repeats.", "note": "This is one small glass. Its step scatters from glass to glass by 0.6 to 1.2 V, depending on the layer, so only the mean of many is a prediction. A state's shares are as the DFT code divides it among the atoms, and another division would give other shares.", "zero_of_the_shifts": "The blank only adds HfO₂ to HfO₂, which should shift nothing, yet its vacuum step lies 0.26 ± 0.05 V from that of the stack with no layer, for an unknown cause. So the zero of these shifts is unsure by about that much, and those from the blank were mostly more negative than the measured ones.", "threshold_shift_of_all_cells_V": {"mean": -0.962, "standard_error": 0.072, "cells": 125, "mean_from_the_stack_with_no_layer": -0.69}, "r2SCAN": {"vacuum_step_hafnia_less_silica_eV": -1.23, "slab_gap_eV": 3.461, "highest_filled_state_shares": {"O": 0.49, "Si": 0.01, "Hf": 0.04, "Tl": 0.46, "Ti": 0.0}, "lowest_empty_state_shares": {"O": 0.24, "Si": 0.01, "Hf": 0.06, "Tl": 0.03, "Ti": 0.68}, "threshold_shift_V": -0.231, "largest_force_left_eV_per_angstrom": 0.202, "dopants": {"Ti": {"effective_coordination_number": 4.35, "oxygen_bond_angstrom": 1.867, "share_of_its_oxygens_on_Si": 0.6, "share_of_its_oxygens_on_Hf": 0.3}, "Tl": {"effective_coordination_number": 4.08, "oxygen_bond_angstrom": 2.718, "share_of_its_oxygens_on_Si": 0.54, "share_of_its_oxygens_on_Hf": 0.46}}, "Si_O_Si_bridges": 45, "oxygens_on_one_Si": 7, "O_O_bonds": 0}, "structure_from_the_learned_potentials": {"cell_angstrom": [10.5, 10.5, 29.0], "elements": "O Si O O O O O O O O O O O Si Si Si O O Si Si O O O O Si Si O Si Si O Si O Si O O O O Si O Si Si O O O Si O O O O O Si O O O O O O O Si O Si O Si O O Si Si Si Si O O O Hf O O Hf Hf O O O O O O O O O O O O Hf O O O Hf O Hf O O O O O O Hf O Hf O O Hf Hf Hf O O Hf O O O Hf Hf O O O O Hf O Hf Hf O Hf O Hf O Hf O O Hf Hf O O O Hf O O O Hf Tl O O Tl O Ti O O O Ti Tl Tl Tl Tl O", "tags": "011001110001000011001101111100011001001110000010100101100001111000110011111211222221112122211112112122211122112122221122112121221122211222111212111111111111111", "positions_angstrom": [[9.02, 7.674, 6.04], [8.068, 7.875, 12.131], [3.514, 7.619, 10.513], [6.569, 7.898, 8.65], [5.704, 0.952, 7.691], [3.365, 9.038, 12.693], [7.796, 6.251, 11.881], [2.538, 1.764, 9.697], [7.184, 9.766, 6.102], [5.627, 4.313, 5.474], [6.888, 3.154, 7.358], [1.301, 3.209, 11.52], [9.786, 10.264, 5.999], [10.114, 6.482, 6.378], [3.222, 9.884, 6.32], [6.782, 3.162, 5.73], [9.673, 8.069, 12.556], [2.449, 9.354, 15.198], [4.653, 4.762, 6.739], [9.652, 3.538, 6.014], [5.706, 5.978, 10.396], [0.99, 7.531, 10.777], [3.261, 10.345, 7.872], [5.79, 2.672, 9.731], [6.331, 5.568, 11.872], [2.214, 6.86, 9.913], [2.169, 9.795, 10.164], [0.442, 7.124, 12.247], [9.175, 4.836, 8.636], [6.327, 1.685, 5.24], [5.993, 0.391, 6.167], [7.109, 10.296, 9.838], [3.406, 9.144, 11.074], [0.166, 2.249, 5.873], [3.303, 5.57, 6.315], [0.218, 5.508, 12.191], [5.41, 5.811, 7.705], [2.508, 6.942, 6.732], [4.725, 10.003, 10.743], [5.589, 2.686, 11.326], [7.707, 8.884, 9.294], [2.224, 7.022, 8.324], [3.272, 8.268, 6.239], [9.987, 6.098, 7.97], [8.67, 9.215, 6.53], [1.891, 0.118, 5.698], [8.438, 8.161, 10.503], [4.352, 3.371, 7.576], [6.243, 1.29, 11.888], [10.084, 5.055, 5.567], [0.534, 0.724, 6.402], [9.946, 4.373, 9.983], [1.067, 7.062, 6.02], [2.23, 0.988, 12.307], [6.384, 3.933, 11.957], [8.748, 9.251, 8.152], [8.274, 3.358, 5.158], [9.363, 3.619, 7.597], [5.638, 2.512, 8.164], [4.005, 2.834, 11.646], [6.242, 10.308, 11.2], [5.68, 6.077, 13.278], [0.727, 4.59, 10.942], [4.597, 10.316, 5.6], [0.81, 0.624, 8.031], [6.348, 6.304, 8.905], [2.553, 2.173, 11.289], [3.763, 9.153, 14.253], [2.168, 0.381, 8.921], [7.698, 5.417, 8.9], [6.888, 9.172, 12.178], [2.022, 5.276, 10.215], [0.206, 7.784, 18.221], [6.79, 8.783, 16.129], [6.87, 8.825, 20.169], [1.781, 0.773, 23.409], [1.899, 10.218, 19.74], [0.015, 10.175, 14.306], [3.53, 7.172, 23.841], [3.53, 9.979, 23.782], [7.029, 9.98, 23.789], [7.032, 1.922, 23.84], [3.53, 4.729, 23.787], [8.956, 1.013, 18.528], [7.053, 3.586, 20.183], [10.27, 6.178, 19.376], [8.77, 4.776, 21.833], [5.302, 3.37, 18.263], [8.779, 7.497, 22.025], [8.78, 0.775, 23.412], [5.279, 10.024, 21.828], [3.589, 0.87, 20.221], [4.661, 10.478, 14.643], [5.181, 10.154, 19.733], [0.019, 9.177, 20.007], [1.781, 6.024, 23.414], [8.656, 8.405, 18.273], [5.192, 8.812, 18.078], [8.769, 10.024, 21.827], [6.797, 1.353, 16.62], [7.028, 4.731, 23.795], [5.279, 4.775, 21.832], [5.282, 0.774, 23.413], [6.926, 6.232, 16.144], [5.339, 4.906, 19.638], [3.53, 8.798, 20.178], [3.53, 1.92, 23.839], [0.031, 3.36, 22.314], [5.573, 10.346, 16.422], [1.738, 4.92, 19.582], [1.778, 4.771, 21.831], [8.57, 3.77, 17.998], [3.532, 8.609, 22.31], [1.781, 2.245, 22.022], [5.28, 7.496, 22.028], [1.778, 10.02, 21.826], [3.488, 7.469, 18.589], [8.825, 4.779, 19.695], [0.028, 9.979, 23.779], [0.031, 7.172, 23.839], [10.471, 7.81, 16.226], [2.235, 3.786, 18.03], [0.031, 8.608, 22.309], [6.785, 0.82, 19.684], [7.03, 3.365, 22.316], [8.541, 9.957, 19.658], [7.032, 7.173, 23.842], [3.531, 3.36, 22.313], [0.081, 3.728, 20.18], [7.269, 2.284, 18.348], [0.032, 1.92, 23.838], [8.779, 6.026, 23.417], [5.283, 2.247, 22.027], [7.163, 6.03, 19.302], [6.814, 7.463, 17.817], [5.281, 6.025, 23.417], [8.78, 2.248, 22.025], [0.029, 4.73, 23.784], [1.926, 8.926, 18.195], [3.41, 2.28, 18.704], [3.544, 3.61, 20.228], [1.78, 7.494, 22.024], [7.753, 7.732, 13.855], [7.03, 8.614, 22.313], [8.127, 0.107, 14.419], [1.843, 6.435, 18.088], [4.553, 7.893, 14.873], [10.395, 0.281, 11.732], [3.532, 6.076, 20.004], [0.782, 8.69, 14.82], [1.619, 1.265, 18.614], [5.005, 6.239, 17.972], [1.321, 7.41, 13.57], [6.293, 7.212, 14.709], [9.292, 5.633, 15.065], [0.03, 2.264, 17.037], [2.348, 1.565, 14.598], [4.57, 4.578, 16.035], [4.467, 0.702, 17.87]]}, "structure_after_r2SCAN": {"cell_angstrom": [10.5, 10.5, 29.0], "elements": "O Si O O O O O O O O O O O Si Si Si O O Si Si O O O O Si Si O Si Si O Si O Si O O O O Si O Si Si O O O Si O O O O O Si O O O O O O O Si O Si O Si O O Si Si Si Si O O O Hf O O Hf Hf O O O O O O O O O O O O Hf O O O Hf O Hf O O O O O O Hf O Hf O O Hf Hf Hf O O Hf O O O Hf Hf O O O O Hf O Hf Hf O Hf O Hf O Hf O O Hf Hf O O O Hf O O O Hf Tl O O Tl O Ti O O O Ti Tl Tl Tl Tl O", "tags": "011001110001000011001101111100011001001110000010100101100001111000110011111211222221112122211112112122211122112122221122112121221122211222111212111111111111111", "positions_angstrom": [[9.02, 7.674, 6.04], [7.986, 7.92, 12.201], [3.463, 7.6, 10.486], [6.569, 7.898, 8.65], [5.704, 0.952, 7.691], [2.828, 8.941, 12.582], [7.697, 6.304, 11.915], [2.579, 1.737, 9.697], [7.184, 9.766, 6.102], [5.627, 4.313, 5.474], [6.888, 3.154, 7.358], [1.26, 3.155, 11.486], [9.786, 10.264, 5.999], [10.114, 6.482, 6.378], [3.222, 9.884, 6.32], [6.782, 3.162, 5.73], [9.638, 7.993, 12.652], [1.856, 9.254, 15.107], [4.653, 4.762, 6.739], [9.652, 3.538, 6.014], [5.662, 6.0, 10.364], [0.938, 7.451, 10.824], [3.261, 10.345, 7.872], [5.757, 2.7, 9.735], [6.215, 5.644, 11.874], [2.164, 6.825, 9.91], [2.065, 9.749, 10.086], [0.388, 6.988, 12.289], [9.175, 4.836, 8.636], [6.327, 1.685, 5.24], [5.993, 0.391, 6.167], [6.972, 10.268, 9.827], [3.243, 9.113, 11.047], [0.166, 2.249, 5.873], [3.303, 5.57, 6.315], [0.136, 5.395, 12.173], [5.41, 5.811, 7.705], [2.508, 6.942, 6.732], [4.589, 9.984, 10.903], [5.526, 2.725, 11.332], [7.687, 8.897, 9.308], [2.224, 7.022, 8.324], [3.272, 8.268, 6.239], [9.987, 6.098, 7.97], [8.67, 9.215, 6.53], [1.891, 0.118, 5.698], [8.414, 8.25, 10.577], [4.352, 3.371, 7.576], [6.188, 1.319, 11.868], [10.084, 5.055, 5.567], [0.534, 0.724, 6.402], [9.914, 4.325, 9.967], [1.067, 7.062, 6.02], [2.097, 0.928, 12.244], [6.268, 4.001, 11.984], [8.748, 9.251, 8.152], [8.274, 3.358, 5.158], [9.363, 3.619, 7.597], [5.638, 2.512, 8.164], [3.944, 2.812, 11.67], [6.137, 10.319, 11.212], [5.464, 6.252, 13.176], [0.695, 4.53, 10.917], [4.597, 10.316, 5.6], [0.81, 0.624, 8.031], [6.348, 6.304, 8.905], [2.514, 2.122, 11.295], [3.163, 9.098, 14.148], [2.168, 0.381, 8.921], [7.698, 5.417, 8.9], [6.81, 9.224, 12.21], [1.979, 5.238, 10.196], [-0.67, 8.197, 17.896], [6.084, 9.148, 15.836], [5.97, 9.216, 19.758], [0.862, 1.194, 23.043], [1.002, 10.645, 19.376], [-0.309, 10.309, 13.939], [2.612, 7.593, 23.474], [2.611, 10.4, 23.415], [6.11, 10.402, 23.423], [6.113, 2.344, 23.473], [2.612, 5.151, 23.42], [8.082, 1.441, 18.196], [6.154, 3.978, 19.818], [9.366, 6.562, 18.991], [7.852, 5.198, 21.467], [4.402, 3.768, 17.905], [7.861, 7.919, 21.659], [7.861, 1.197, 23.045], [4.36, 10.446, 21.461], [2.684, 1.318, 19.836], [3.967, 10.514, 14.388], [4.269, 10.599, 19.368], [-0.868, 9.597, 19.676], [0.862, 6.445, 23.047], [7.824, 8.85, 17.949], [4.338, 9.243, 17.718], [7.851, 10.446, 21.461], [5.988, 1.745, 16.241], [6.11, 5.153, 23.428], [4.361, 5.197, 21.466], [4.363, 1.196, 23.047], [6.369, 6.604, 16.078], [4.426, 5.295, 19.255], [2.642, 9.229, 19.808], [2.612, 2.341, 23.473], [-0.887, 3.782, 21.947], [4.813, 10.702, 16.142], [0.829, 5.318, 19.208], [0.86, 5.193, 21.465], [7.676, 4.176, 17.634], [2.614, 9.031, 21.944], [0.863, 2.667, 21.655], [4.362, 7.918, 21.662], [0.859, 10.442, 21.46], [2.602, 7.874, 18.236], [7.927, 5.165, 19.344], [-0.89, 10.401, 23.413], [-0.887, 7.593, 23.473], [9.69, 8.147, 15.905], [1.283, 4.182, 17.656], [-0.888, 9.03, 21.943], [5.899, 1.222, 19.311], [6.112, 3.787, 21.95], [7.663, 10.398, 19.313], [6.113, 7.595, 23.475], [2.613, 3.782, 21.947], [-0.83, 4.123, 19.828], [6.353, 2.709, 17.974], [-0.886, 2.342, 23.472], [7.861, 6.447, 23.05], [4.364, 2.669, 21.661], [6.27, 6.438, 19.071], [5.975, 7.897, 17.672], [4.363, 6.446, 23.051], [7.862, 2.67, 21.659], [-0.889, 5.151, 23.418], [1.03, 9.334, 17.863], [2.53, 2.709, 18.294], [2.613, 4.021, 19.842], [0.862, 7.916, 21.657], [7.608, 7.807, 13.888], [6.112, 9.036, 21.947], [7.802, 0.37, 14.493], [0.965, 6.839, 17.737], [4.059, 7.878, 14.696], [10.216, 0.306, 11.437], [2.625, 6.487, 19.642], [0.179, 8.69, 14.486], [0.743, 1.648, 18.195], [4.161, 6.677, 17.656], [1.17, 7.209, 13.673], [5.967, 7.537, 14.61], [8.66, 5.662, 15.106], [-0.832, 2.643, 16.692], [1.559, 1.491, 14.5], [3.291, 5.478, 15.317], [3.628, 1.118, 17.508]]}, "run_times": ["melt and quench of 2 cells with the learned potential PET-MAD, 64 runs (159 atoms): 1,997 to 5,311 s each on 4 vCPUs (AMD EPYC, Intel Xeon).", "r²SCAN relaxation, 125 runs (159 atoms): 112 to 1,273 s each on 16 vCPUs (AMD EPYC, Intel Xeon).", "HSE06 single point, 4 runs (159 atoms): 459 to 720 s each on 16 vCPUs (AMD EPYC)."]}